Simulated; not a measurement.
{"formula": "C5H5N3O", "space_group": "P2_1/c", "property": "electric field gradients and quadrupole couplings", "method": {"name": "r²SCAN+rVV10", "program": "dft", "known_error": "In our tests on 74 crystals, 83 quadrupole couplings of various elements lay typically 10% from the measured ones, and within 25% four times in five, though small ones can be far off."}, "notes": ["The gradients are for atoms at rest. Vzz is the tensor's principal value of largest size. A coupling is the size of eQVzz/h, for the isotope's tabulated quadrupole moment Q (Stone, IAEA, INDC(NDS)-0833, 2021). A site's number counts its element's sites in the structure's order.", "Our tests had no ²H, and no ¹⁴N in a molecule. Where water or a CH₃, NH₃ or NH₄ group turns, a measured coupling is an average, and can be far smaller.", "The remaining notes are on the crystal's structure and ground state.", "In a crystal of molecules, the gap in r²SCAN+rVV10 was typically 35 to 45% narrower than by G₀W₀ in our tests."], "structure": {"cell": {"a": 7.522, "b": 7.194, "c": 9.584, "beta": 101.62}, "sites": [["C", "4e", 0.0656, 0.1298, 0.343], ["C", "4e", 0.1161, 0.269, 0.4434], ["C", "4e", 0.2432, 0.2226, 0.5641], ["C", "4e", 0.2646, 0.5671, 0.977], ["C", "4e", 0.3534, 0.7434, 0.4921], ["H", "4e", 0.0396, 0.6555, 0.2507], ["H", "4e", 0.0573, 0.0937, 0.9268], ["H", "4e", 0.288, 0.1772, 0.1486], ["H", "4e", 0.4031, 0.7612, 0.7104], ["H", "4e", 0.4987, 0.5691, 0.6366], ["O", "4e", 0.3575, 0.6487, 0.3844], ["N", "4e", 0.142, 0.5384, 0.8577], ["N", "4e", 0.3172, 0.0536, 0.5826], ["N", "4e", 0.426, 0.6898, 0.6237]], "relaxed_in": "r²SCAN+rVV10", "starting_structure": "a measured one from the Crystallography Open Database"}, "values": {"sites": {"C1": {"Vzz_1e21_V_per_m2": 4.1, "asymmetry": 0.54}, "C2": {"Vzz_1e21_V_per_m2": 3.11, "asymmetry": 0.15}, "C3": {"Vzz_1e21_V_per_m2": 3.77, "asymmetry": 0.5}, "C4": {"Vzz_1e21_V_per_m2": 2.61, "asymmetry": 0.45}, "C5": {"Vzz_1e21_V_per_m2": 3.57, "asymmetry": 0.23}, "H1": {"Vzz_1e21_V_per_m2": 2.67, "asymmetry": 0.05, "isotope": "2H", "quadrupole_coupling_size_MHz": 0.184, "highest_NQR_line_MHz": 0.141}, "H2": {"Vzz_1e21_V_per_m2": 2.94, "asymmetry": 0.04, "isotope": "2H", "quadrupole_coupling_size_MHz": 0.203, "highest_NQR_line_MHz": 0.154}, "H3": {"Vzz_1e21_V_per_m2": 2.77, "asymmetry": 0.05, "isotope": "2H", "quadrupole_coupling_size_MHz": 0.191, "highest_NQR_line_MHz": 0.146}, "H4": {"Vzz_1e21_V_per_m2": 3.09, "asymmetry": 0.16, "isotope": "2H", "quadrupole_coupling_size_MHz": 0.214, "highest_NQR_line_MHz": 0.169}, "H5": {"Vzz_1e21_V_per_m2": 3.13, "asymmetry": 0.13, "isotope": "2H", "quadrupole_coupling_size_MHz": 0.216, "highest_NQR_line_MHz": 0.169}, "O": {"Vzz_1e21_V_per_m2": -14.1, "asymmetry": 0.44, "isotope": "17O", "quadrupole_coupling_size_MHz": 8.75, "highest_NQR_line_MHz": 2.53}, "N1": {"Vzz_1e21_V_per_m2": -9.9, "asymmetry": 0.35, "Vzz_axis": "at 58° to its shortest bond (to C)", "isotope": "14N", "quadrupole_coupling_size_MHz": 4.89, "highest_NQR_line_MHz": 4.09}, "N2": {"Vzz_1e21_V_per_m2": -9.74, "asymmetry": 0.31, "Vzz_axis": "at 58° to its shortest bond (to C)", "isotope": "14N", "quadrupole_coupling_size_MHz": 4.82, "highest_NQR_line_MHz": 3.99}, "N3": {"Vzz_1e21_V_per_m2": -5.2, "asymmetry": 0.42, "Vzz_axis": "at 86° to the line to its nearest atom, an H", "isotope": "14N", "quadrupole_coupling_size_MHz": 2.57, "highest_NQR_line_MHz": 2.2}}}, "ground_state": {"method": "r²SCAN+rVV10", "program": "dft", "energy_above_hull_meV_per_atom": 195, "magnetic_order": "none"}, "notes_on_the_results": {"notes": ["By Löwdin's projections, N1's p orbital along the axis of Vzz holds 1.62 electrons, and the two across it 1.14 each on average; N2's p orbital along the axis of Vzz holds 1.62 electrons, and the two across it 1.14 each on average; N3's p orbital along the axis of Vzz holds 1.59 electrons, and the two across it 1.31 each on average. These counts move charge from anions to cations, so they compare only between sites with like neighbours, and to about 0.03 electron. In our tests such counts followed large changes of a gradient, but not always those of about 10%.", "The remaining notes are on the crystal's structure and ground state.", "Its volume ends 8% smaller than in the measured structure from which it began. The calculation leaves out thermal and zero-point expansion."]}, "run_times": {"this_property": ["r²SCAN+rVV10 single point with electric field gradients (56 atoms, 80 k-points): 23 s on 16 vCPUs (Intel Xeon).", "r²SCAN+rVV10 single point (56 atoms, 80 k-points): 39 s on 16 vCPUs (Intel Xeon).", "Together these used 17 vCPU-minutes."]}}